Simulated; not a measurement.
{"formula": "K2NdP5O15", "space_group": "Cc", "property": "relaxed structure and formation energy", "method": {"name": "r²SCAN", "program": "our DFT code", "known_error": "On compounds of trivalent lanthanides with 4f in the core in our tests, it missed measured volumes by 1.5% and five formation enthalpies by 0.1 eV per atom on average. Its competing phases and elements may have used any of our builds. Put on one zero, their energies agreed within 0.13 meV per atom in nine of ten, but about one magnetic run in fifty ended in another state."}, "notes": ["A learned potential took the relaxation's first steps, and DFT finished it. No distortion of lower symmetry was looked for, except any that an order of spins or orbitals brings, so the crystal may be unstable against one.", "The hull is built from a list of measured and predicted phases of these elements, in the same method. Most of those were relaxed by a learned potential and then loosely by DFT, which in a few left the potential's cell as it was.", "A label such as K1 counts that element's sites, in the structure's order.", "The formation energy is relative to bcc K, double hcp Nd, black P (measured enthalpies usually start from red P or else from white P, which lies higher) and O₂ molecules.", "Our list of phases has no other structure of this formula, so none was compared.", "Nd is calculated as trivalent, with its 4f electrons held in the core, so their moment and levels are left out. Its PAW file is pslibrary's, regenerated with an added f projector that was set by agreement with VASP.", "Holding 4f in the core leaves false steps in formation energy from one lanthanide to the next. In our tests against measurement, and relative to La₂O₃, the sesquioxides in plain r²SCAN are bound too weakly by 0.4 eV for each Pr, 0.25 for Nd and 0.1 for Sm, and too strongly by up to 0.1 for Tb to Er and 0.2 for Tm. Gd's and Lu's, with 4f in the valence, are 0.15 and 0.2 too weak on that scale. The steps are smaller in alloys. The energy above the hull mostly cancels these steps. A frozen 4f shell overstates the lanthanides' contraction. In our r²SCAN tests against measured cells, insulators' volumes were typically 2% too large with Pr or Nd and 1 to 2% too small with Dy to Tm, against 0.5% too large with Y, La or Lu.", "The gap in r²SCAN is usually too narrow, but the 4f levels that are left out, above all Pr's and Tb's, can really lie inside a wide gap, and make the real one narrower still."], "structure": {"cell": {"a": 8.426, "b": 11.569, "c": 13.31, "beta": 90.7}, "sites": [["K", "4a", 0, 0.1167, 0], ["K", "4a", 0.1748, 0.1946, 0.3039], ["Nd", "4a", 0.1808, 0.4062, 0.8073], ["P", "4a", 0.0149, 0.1056, 0.7319], ["P", "4a", 0.1051, 0.391, 0.5283], ["P", "4a", 0.3604, 0.1269, 0.7154], ["P", "4a", 0.3673, 0.0764, 0.4989], ["P", "4a", 0.3738, 0.3035, 0.0487], ["O", "4a", 0.0168, 0.2276, 0.7676], ["O", "4a", 0.0333, 0.2645, 0.5205], ["O", "4a", 0.1801, 0.4154, 0.4295], ["O", "4a", 0.1942, 0.0584, 0.7239], ["O", "4a", 0.2052, 0.401, 0.6212], ["O", "4a", 0.2042, 0.0495, 0.465], ["O", "4a", 0.2585, 0.2329, 0.1048], ["O", "4a", 0.3239, 0.3648, 0.9557], ["O", "4a", 0.3567, 0.2398, 0.769], ["O", "4a", 0.3679, 0.1571, 0.5982], ["O", "4a", 0.4283, 0.484, 0.2902], ["O", "4a", 0.4467, 0.0372, 0.0424], ["O", "4a", 0.4516, 0.4031, 0.1192], ["O", "4a", 0.474, 0.1368, 0.4271], ["O", "4a", 0.4855, 0.0427, 0.745]], "relaxed_in": "r²SCAN", "before_relaxation": {"source": "a calculated one from the Materials Project", "space_group": "Cc", "cell": {"a": 8.521, "b": 11.75, "c": 13.41, "beta": 90.69}, "sites": [["K", "4a", 0, 0.118, 0], ["K", "4a", 0.1706, 0.1942, 0.3025], ["Nd", "4a", 0.1771, 0.4041, 0.8063], ["P", "4a", 0.0105, 0.1043, 0.7307], ["P", "4a", 0.1019, 0.3898, 0.5268], ["P", "4a", 0.3564, 0.1243, 0.7153], ["P", "4a", 0.3657, 0.0751, 0.4977], ["P", "4a", 0.3708, 0.3031, 0.0468], ["O", "4a", 0.0123, 0.2243, 0.7693], ["O", "4a", 0.0291, 0.2646, 0.5168], ["O", "4a", 0.1797, 0.4149, 0.4291], ["O", "4a", 0.1895, 0.0568, 0.7227], ["O", "4a", 0.1987, 0.3979, 0.6213], ["O", "4a", 0.203, 0.0489, 0.4638], ["O", "4a", 0.2563, 0.2333, 0.1034], ["O", "4a", 0.3203, 0.3641, 0.9538], ["O", "4a", 0.3522, 0.2369, 0.7683], ["O", "4a", 0.3671, 0.1541, 0.5979], ["O", "4a", 0.4229, 0.4866, 0.2862], ["O", "4a", 0.4442, 0.0384, 0.0402], ["O", "4a", 0.4493, 0.4021, 0.117], ["O", "4a", 0.4721, 0.1361, 0.4263], ["O", "4a", 0.4796, 0.0398, 0.7461]]}}, "values": {"formation_energy_eV_per_atom": -2.606, "energy_above_hull_meV_per_atom": 5, "band_gap_eV": 6.06, "gap_is_direct": false, "least_direct_gap_eV": 6.12, "density_g_per_cm3": 3.16, "volume_Å3_per_atom": 14.1, "magnetic_order_without_4f_moments": "none", "dimensions_of_bonding": 3, "is_polar": true, "nearest_neighbours_Å": {"P–O": 1.47, "Nd–O": 2.35, "K–O": 2.63}, "neighbours": {"K1": "10 O at 2.63 to 3.35 Å [3 more O at 3.91 to 4.01 Å]", "K2": "9 O at 2.73 to 3.24 Å [1 more O at 3.52 Å]", "Nd": "8 O at 2.35 to 2.63 Å", "P1, P2, P3, P4 and P5": "4 O at 1.47 to 1.62 Å", "O1, O3, O11 and O14": "1 P at 1.49 Å, 1 Nd at 2.43 to 2.63 Å and 2 K at 2.87 to 3.35 Å", "O2, O4, O10 and O13": "2 P at 1.59 to 1.62 Å (129 to 139° apart) and 1 K at 2.97 to 3.24 Å", "O5 and O9": "1 P at 1.49 Å, 1 Nd at 2.49 Å and 1 K at 2.82 to 2.99 Å", "O6 and O7": "1 P at 1.47 to 1.48 Å and 2 K at 2.63 to 2.90 Å", "O8 and O15": "1 P at 1.48 to 1.49 Å and 1 Nd at 2.35 to 2.42 Å", "O12": "2 P at 1.58 and 1.59 Å (138° apart)"}, "shortest_distances_of_other_pairs_Å": {"K–P": 3.34}, "lowest_mixture_of_other_formulas": [{"formula": "KNdP4O12", "space_group": "P2_1", "share_of_atoms": 0.783, "formation_energy_eV_per_atom": -2.655, "structure_is_from": "the Materials Project"}, {"formula": "KPO3", "space_group": "P2_1/c", "share_of_atoms": 0.217, "formation_energy_eV_per_atom": -2.45, "structure_is_from": "the Materials Project"}], "energy_above_that_mixture_meV_per_atom": 5}, "notes_on_the_results": {"notes": ["Through its 8 O, Nd shares corners with 8 P. Through their 4 O, P1 to P3 each share corners with 2 Nd and 2 P (P–O–P 129 to 139°). Through their 4 O, P4 and P5 each share corners with 1 Nd and 2 P (P–O–P 129 to 139°). That count leaves out K.", "The relaxed crystal is itself among the listed phases, one from the Materials Project, and the Materials Project or the COD lists a sample in its space group.", "No moments survive from a start with parallel spins.", "The band gap is indirect, from the zone-boundary point k = (0, 1, 0) to Γ. The least direct gap lies at Γ. Here k is in the reciprocal axes of the conventional cell."]}, "run_times": {"relaxation_and_ground_state": ["The learned potential PET-OMat, first guess at the structure, which DFT may not use (46 atoms): 15 s on 4 vCPUs (Intel Xeon).", "Our DFT code, r²SCAN single point, 2 runs (46 atoms): 28 s (18 k-points, spin-polarised) and 34 s (72 k-points) on 16 vCPUs (AMD EPYC).", "Our DFT code, r²SCAN relaxation (46 atoms, 18 k-points, 8 steps): 35 s on 16 vCPUs (AMD EPYC).", "Our DFT code, r²SCAN single point with band energies, 2 runs (46 atoms, 18 k-points): 20 s (bands at 10 k-points) and 40 s (bands at 52 k-points) on 16 vCPUs (AMD EPYC).", "Together these used 43 vCPU-minutes."]}}